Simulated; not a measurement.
{"formula": "Na2LiI3", "space_group": "Immm", "property": "refractive index and optical absorption", "method": {"name": "r²SCAN+rVV10 by independent particles, moved to HSE06's gap, without excitons, local fields, phonons or spin–orbit coupling", "program": "dft", "known_error": "In our tests on 54 crystals with direct gaps over 1.2 eV, it missed the refractive index measured below the gap by 3% on average, while Abbe numbers were about a quarter too high, and absorption near the edge was often only half the measured."}, "notes": ["The onsets rest on HSE06's gap, which is too narrow in such halides, and leave out excitons, which lower a real edge and so take back part of that error. In our tests on five, that gap lay from 1.5 eV under the measured edge of absorption to 0.3 above it.", "The remaining notes are on the crystal's structure and ground state.", "The gap of a halide in r²SCAN+rVV10 is typically 25 to 35% too narrow, by our tests.", "With spin–orbit coupling a gap in r²SCAN+rVV10 is usually too narrow, so it needn't be nearer the real one than the gap without."], "caution": "Some of these results are doubtful; see the notes after them.", "structure": {"cell": {"a": 4.401, "b": 6.295, "c": 13.296}, "sites": [["Na", "4i", 0, 0, 0.3311], ["Li", "2a", 0, 0, 0], ["I", "2d", 0.5, 0, 0.5], ["I", "4j", 0.5, 0, 0.1569]], "relaxed_in": "r²SCAN+rVV10", "starting_structure": "a calculated one from the Alexandria database"}, "values": {"refractive_index_at_long_wavelengths": 1.9, "electronic_permittivity": 3.61, "refractive_index_at_589_nm": 1.95, "birefringence_at_long_wavelengths": 0.001, "birefringence_at_589_nm": 0.002, "abbe_number": 25, "onset_of_direct_absorption_at_1_per_μm_eV": 4.91, "onset_above_band_gap_eV": 0.03, "onset_of_direct_absorption_at_10_per_μm_eV": 5.78, "direct_absorption_at_589_nm_per_μm": 0, "efficiency_of_an_ideal_solar_cell_0.5_μm_thick_by_direct_absorption_percent": 0.0}, "ground_state": {"method": "r²SCAN+rVV10", "program": "dft", "energy_above_hull_meV_per_atom": 10, "magnetic_order": "none"}, "notes_on_the_results": {"notes": ["Every transition is moved up by 0.28 eV, which makes the least direct gap 4.88 eV, as in HSE06. That is also its band gap.", "The transition across r²SCAN+rVV10's least direct gap, at Γ, is allowed: its Kane energy 2|p|²/m is 7.69 eV, as a mean over polarisations (11 along a, 12 along b and 0.00 along c). That is summed over the 2 transitions within about 0.03 eV of the lowest. Another strong transition lies only 0.05 eV higher, and isn't counted.", "The polarisations' onsets lie close together: their spread, from where one reaches 1 per μm to where all do, is 0.05 eV.", "Up to 12 eV, the mean ε₂, smoothed by 0.1 eV, has peaks of 10 at 7.0 eV and 7.8 at 8.4 eV.", "Spin–orbit coupling, which is left out, narrows the least direct gap by 0.37 eV, and may move the onsets by as much."]}, "run_times": {"this_property": ["HSE06 single point with band energies (6 atoms, 36 k-points, bands at 4 k-points): 10 s on 16 vCPUs (Intel Xeon).", "r²SCAN+rVV10 single point with independent-particle optics (6 atoms, 120 k-points, 60-point k-mesh for the optics, 69 bands, k·p interpolation between the k-points): 45 s on 4 vCPUs (Intel Xeon).", "r²SCAN+rVV10 single point with independent-particle optics (6 atoms, 120 k-points, 1 k-point for the optics, 19 empty bands): 21 s on 4 vCPUs (Intel Xeon).", "Together these used 7.1 vCPU-minutes."]}}